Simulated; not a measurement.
{"formula": "PbMg(BO3)2", "space_group": "R-3", "property": "Bader charges", "method": {"name": "r²SCAN, with Bader's analysis of the density", "program": "our DFT code", "known_error": "In our tests on over 100 crystals, our DFT code's and VASP's mean charges of an element differed by 0.01 e in the median, and by about 0.3 e at most, in perchlorates, where our DFT code's match a calculation with all the electrons."}, "notes": ["A Bader charge is not an oxidation state: in a salt it's usually smaller, and in an alloy it also counts how the atoms share the space.", "Our own script averages the atoms' charges, and gives any maximum of the density on a bond between two like atoms of a non-metal or metalloid to those atoms.", "The values leave out spin–orbit coupling.", "The remaining notes are on the crystal's structure and ground state.", "The gap in r²SCAN is typically 20 to 30% too narrow, by our tests."], "values": {"mean_charges_e": {"Pb": 2.24, "Mg": 1.78, "B": 2.42, "O": -1.48}, "mean_basin_volumes_Å3": {"Pb": 13.3, "Mg": 4.7, "B": 1.5, "O": 13.4}}, "structure": {"cell": {"a": 4.799, "c": 15.261}, "sites": [["Pb", "3a", 0, 0, 0], ["Mg", "3b", 0, 0, 0.5], ["B", "6c", 0, 0, 0.2494], ["O", "18f", 0.0134, 0.2932, 0.249]], "relaxed_in": "r²SCAN", "starting_structure": "a calculated one, made by putting other elements into a structure from the Materials Project or the Crystallography Open Database and relaxing it with the learned potential PET-OMat"}, "ground_state": {"method": "r²SCAN", "program": "our DFT code", "energy_above_hull_meV_per_atom": 0, "magnetic_order": "none"}, "run_times": {"this_property": ["Our DFT code, r²SCAN single point with Bader charges (10 atoms, 432 k-points): 24 s on 4 vCPUs (Intel Xeon)."]}}